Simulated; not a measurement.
{"formula": "CsCoIO6", "space_group": "P312", "property": "magnetic ground state among collinear orders", "method": {"name": "r²SCAN", "program": "dft", "known_error": "On insulators without a U in our tests, it told rightly whether a magnet has a net moment or is an antiferromagnet in 124 of 135, missed measured ordered moments by 0.4 μB on average, and gave an order to 9 of 22 that really have none. Its competing phases and elements may have used any of our builds. Put on one zero, their energies agreed within 0.13 meV per atom in nine of ten, but about one magnetic run in fifty ended in another state."}, "notes": ["The moments are spins alone, and a site's is that within a sphere whose radius is about 0.4 of its atom's shortest bond.", "The values with spin–orbit coupling rest on a further run, with no atom moved and the spins started along c. All the others leave it out.", "The nearest spins form triangles, whose three spins can't all be opposed. So a non-collinear order, which this search leaves out, may be lower."], "caution": "Some of these results are doubtful; see the notes after them.", "structure": {"cell": {"a": 4.987, "c": 6.87}, "sites": [["Cs", "1a", 0, 0, 0], ["Co", "1d", "1/3", "2/3", 0.5], ["I", "1f", "2/3", "1/3", 0.5], ["O", "6l", 0.0036, 0.3844, 0.655]], "relaxed_in": "r²SCAN", "starting_structure": "a calculated one from the Open Quantum Materials Database"}, "values": {"magnetic_order": "antiferromagnetic", "kind_of_order_is_decided_in_this_method": true, "net_moment_μB_per_formula_unit": 0.0, "site_moments_μB": {"Co": [0.75, -0.75], "O": [0.08, -0.08, 0.0]}, "with_spin_orbit": {"sizes_of_spin_moments_μB": {"Co": 0.75}}, "without_it_on_the_same_k_points": {"sizes_of_spin_moments_μB": {"Co": 0.75}}, "list_of_orders_from_another_structure_or_filling": [{"order": "spins opposed in 2/3 of the Co–Co pairs at 4.98 Å and all at 6.88 Å", "energy_meV_per_magnetic_atom": -109}, {"order": "spins opposed in 2/3 of the Co–Co pairs at 4.98 Å and none at 6.88 Å", "energy_meV_per_magnetic_atom": -109}, {"order": "the ground state's order (spins opposed in 2/3 of the Co–Co pairs at 4.98 Å and half at 6.88 Å)", "energy_meV_per_magnetic_atom": -107}, {"order": "parallel spins", "energy_meV_per_magnetic_atom": 0}]}, "ground_state": {"method": "r²SCAN", "program": "dft", "energy_above_hull_meV_per_atom": 31}, "notes_on_the_results": {"notes": ["By their coarse meshes of k-points, the list's energies can be several meV off.", "Spins are opposed in 2/3 of the Co–Co pairs at 4.99 Å and in half at 6.87 Å.", "This is the lowest state found from 12 collinear starts. The list's distances and energies, per Co, are from rougher runs with fewer k-points, on the structure to which parallel spins first relaxed. With the two compared states relaxed and with the full k-points, this state lies 1.5 meV per Co below parallel spins. The order that is lowest in the list ends 3.2 meV per Co above this one. The list leaves out further states, from +0.3 up. In the list, the state at 0 is a metal.", "Parallel spins gain 163 meV per Co on leaving the crystal's symmetry, under which the electrons share a degenerate level's orbitals equally. That comes from filling some of those orbitals rather than others, together with the distortion, and mostly from the filling if the atoms hardly move. The comparison of the orders allows for it.", "In its magnetic order, a distortion strains the crystal by up to 0.6% and shifts atoms by up to 0.06 Å, which is averaged out in the structure that is given. Before that averaging, Co has 6 O at 1.82 to 1.91 Å.", "The list is from before parallel spins gained 163 meV per Co, so its differences hold much of that gain, and aren't couplings of the spins.", "Without a U, the gap in r²SCAN of a compound with moments on an open d shell can be several times too narrow."]}}